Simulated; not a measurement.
{"formula": "Ba2Ca2OSe2F2", "space_group": "I4/mmm", "property": "relaxed structure and formation energy", "method": {"name": "r²SCAN", "program": "dft", "known_error": "On oxides and halides in our tests, it missed measured formation enthalpies by 0.07 eV per atom and volumes by 1% on average. Its competing phases and elements may have used one too. Put on one zero, their energies agreed within 0.13 meV per atom in nine of ten, but about one magnetic run in fifty ended in another state."}, "notes": ["A learned potential took the relaxation's first steps, and DFT finished it. No distortion of lower symmetry was looked for, except any that an order of spins or orbitals brings, so the crystal may be unstable against one.", "The hull is built from a list of measured and predicted phases of these elements, in the same method. Most of those were relaxed by a learned potential and then loosely by DFT, which in a few left the potential's cell as it was.", "Our list of phases has no other structure of this formula, so none was compared.", "The gap in r²SCAN is typically 20 to 30% too narrow, by our tests."], "structure": {"cell": {"a": 4.557, "c": 19.308}, "sites": [["Ba", "4e", 0, 0, 0.1783], ["Ca", "4c", 0, 0.5, 0], ["O", "2a", 0, 0, 0], ["Se", "4e", 0, 0, 0.3973], ["F", "4d", 0, 0.5, 0.25]], "relaxed_in": "r²SCAN", "before_relaxation": {"source": "a calculated one from the Open Quantum Materials Database", "space_group": "I4/mmm", "cell": {"a": 4.528, "c": 19.169}, "sites": [["Ba", "4e", 0, 0, 0.1762], ["Ca", "4c", 0, 0.5, 0], ["O", "2a", 0, 0, 0], ["Se", "4e", 0, 0, 0.3977], ["F", "4d", 0, 0.5, 0.25]]}}, "values": {"formation_energy_eV_per_atom": -3.111, "energy_above_hull_meV_per_atom": 80, "cohesive_energy_eV_per_atom": 5.1, "band_gap_eV": 3.61, "gap_is_direct": false, "least_direct_gap_eV": 3.71, "density_g_per_cm3": 4.69, "volume_Å3_per_atom": 22.27, "magnetic_order": "none", "dimensions_of_bonding": 3, "is_polar": false, "nearest_neighbours_Å": {"Ca–O": 2.28, "Ba–F": 2.67, "Ca–Se": 3.02}, "neighbours": {"Ba": "4 F at 2.67 Å, 1 O at 3.44 Å and 4 Se at 3.54 Å [1 more Se at 4.23 Å]", "Ca": "2 O at 2.28 Å (180° apart) and 4 Se at 3.02 Å [CaO₂Se₄ octahedron, angles 82 to 98°]", "O": "4 Ca at 2.28 Å and 2 Ba at 3.44 Å", "Se": "4 Ca at 3.02 Å and 4 Ba at 3.54 Å", "F": "4 Ba at 2.67 Å"}, "shortest_distances_of_other_pairs_Å": {"Ca–Ca": 3.22}, "lowest_mixture_of_other_formulas": [{"formula": "BaSe", "space_group": "Fm-3m", "share_of_atoms": 0.444, "formation_energy_eV_per_atom": -2.389, "structure_is_from": "the Materials Project"}, {"formula": "CaF2", "space_group": "Fm-3m", "share_of_atoms": 0.333, "formation_energy_eV_per_atom": -4.245, "structure_is_from": "the Materials Project"}, {"formula": "CaO", "space_group": "Fm-3m", "share_of_atoms": 0.222, "formation_energy_eV_per_atom": -3.219, "structure_is_from": "the Materials Project"}], "energy_above_that_mixture_meV_per_atom": 80}, "notes_on_the_results": {"notes": ["Through its 1 O, 4 Se and 4 F, Ba shares faces with 4 Ba and 4 Ca, edges with 4 Ba, and corners with 5 Ba and 8 Ca. Through its 2 O and 4 Se, Ca shares faces with 4 Ba and 4 Ca, edges with 2 Ca, and corners with 8 Ba and 2 Ca (Ca–O–Ca 180°).", "The formation energy is relative to bcc Ba, fcc Ca, O₂ molecules, trigonal Se and F₂ molecules.", "No moments survive from a start with parallel spins.", "The band gap is indirect, from a point near k = (0.08, 0.08, 0) to the zone-boundary point k = (0, 0, 1). The least direct gap lies at the zone-boundary point k = (0, 0, 1). Here k is in the reciprocal axes of the conventional cell."]}, "run_times": {"relaxation_and_ground_state": ["The learned potential PET-MAD, first guess at the structure, which DFT may not use (9 atoms): 12 s on 4 vCPUs (Intel Xeon).", "r²SCAN single point, 2 runs (9 atoms): 10 s (75 k-points, spin-polarised) and 12 s (243 k-points) on 4 vCPUs (AMD EPYC).", "r²SCAN relaxation (9 atoms, 75 k-points, 4 steps): 10 s on 4 vCPUs (AMD EPYC).", "r²SCAN single point with band energies, 2 runs (9 atoms, 75 k-points): 9 s (bands at 17 k-points) and 16 s (bands at 51 k-points) on 4 vCPUs (AMD EPYC).", "Together these used 4.6 vCPU-minutes."]}}